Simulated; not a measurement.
{"formula": "C10H10BrNS", "space_group": "P-1", "property": "band gap", "method": {"name": "HSE06, without phonons or spin–orbit coupling, but for the values that name the coupling", "program": "dft", "known_error": ""}, "notes": ["HSE06's band edges were sought on its k-mesh, at points where the ground state's bands lie at or near their edges, and where its own levels pointed to a narrower gap. So a place that symmetry doesn't fix is usually taken from those bands, and is only rough.", "The change that spin–orbit coupling makes to the gap is from HSE06 made self-consistent with it.", "Coordinates of k are in the reciprocal axes of the conventional cell."], "values": {"band_gap_eV": 3.48, "gap_type": "indirect, but nearly direct", "valence_top_at": "near k = (0.15, 0.28, 0.31)", "conduction_bottom_at": "zone-boundary point k = (0, 0.5, 0)", "least_direct_gap_eV": 3.49, "least_direct_gap_at": "zone-boundary point k = (0, 0.5, 0)", "band_gap_with_spin_orbit_eV": 3.35, "gap_type_with_spin_orbit": "direct", "valence_top_with_spin_orbit_at": "zone-boundary point k = (0, 0.5, −0.5)", "conduction_bottom_with_spin_orbit_at": "zone-boundary point k = (0, 0.5, −0.5)", "least_direct_gap_with_spin_orbit_eV": 3.35}, "structure": {"cell": {"a": 7.431, "b": 8.076, "c": 8.91, "alpha": 100.92, "beta": 91.31, "gamma": 109.81}, "sites": [["C", "2i", 0.0109, 0.1958, 0.391], ["C", "2i", 0.0632, 0.2667, 0.546], ["C", "2i", 0.0895, 0.295, 0.2803], ["C", "2i", 0.1981, 0.4402, 0.587], ["C", "2i", 0.2103, 0.1617, 0.9055], ["C", "2i", 0.2109, 0.461, 0.8715], ["C", "2i", 0.2225, 0.4682, 0.3215], ["C", "2i", 0.2773, 0.5408, 0.4774], ["C", "2i", 0.3048, 0.3268, 0.8854], ["C", "2i", 0.3914, 0.7013, 0.7407], ["H", "2i", -0.0034, 0.1932, 0.632], ["H", "2i", 0.0437, 0.2358, 0.1599], ["H", "2i", 0.0541, 0.3979, 0.8595], ["H", "2i", 0.055, 0.114, 0.9078], ["H", "2i", 0.0953, 0.938, 0.6453], ["H", "2i", 0.2535, 0.576, 0.9693], ["H", "2i", 0.2865, 0.0717, 0.92], ["H", "2i", 0.2778, 0.549, 0.2374], ["H", "2i", 0.4594, 0.3705, 0.8793], ["H", "2i", 0.4572, 0.7958, 0.8472], ["N", "2i", 0.2674, 0.5379, 0.7351], ["S", "2i", 0.4346, 0.7541, 0.5669], ["Br", "2i", 0.3059, 0.87, 0.1707]], "relaxed_in": "r²SCAN+rVV10", "starting_structure": "a measured one from the Crystallography Open Database"}, "ground_state": {"method": "r²SCAN+rVV10", "program": "dft", "energy_above_hull_meV_per_atom": 219, "band_gap_eV": 2.64, "magnetic_order": "none"}, "notes_on_the_results": {"notes": ["At their nearest, the two edges' k-points lie 0.27 Å⁻¹ apart."]}, "run_times": {"this_property": ["HSE06 single point with band energies (46 atoms, 3×3×3 k-mesh, bands at 9 k-points): 25 s on 32 vCPUs (AMD EPYC).", "HSE06 single point with band energies (46 atoms, 8 k-points, bands at 6 k-points): 21 s on 16 vCPUs (AMD EPYC).", "r²SCAN+SOC single point with band energies (46 atoms, 18 k-points, with a search for the band edges over many further k-points): 16 s on 16 vCPUs (AMD EPYC).", "HSE06+SOC single point with band energies (46 atoms, 8 k-points, bands at 3 k-points): 69 s on 32 vCPUs (AMD EPYC).", "r²SCAN single point, 2 runs (46 atoms): 8 s (3×3×3 k-mesh) and 17 s (96 k-points) on 16 vCPUs (AMD EPYC).", "r²SCAN single point with band energies, 2 runs (46 atoms, 3×3×3 k-mesh): 11 s (bands at 40 k-points) and 17 s (bands at 107 k-points) on 16 vCPUs (AMD EPYC).", "Together these used 74 vCPU-minutes."]}}